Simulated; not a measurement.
{"formula": "Zr4GeC2Bi", "space_group": "P-6m2", "property": "Bader charges", "method": {"name": "r²SCAN, with Bader's analysis of the density", "program": "our DFT code", "known_error": "In our tests on over 100 crystals, our DFT code's and VASP's mean charges of an element differed by 0.01 e in the median, and by about 0.3 e at most, in perchlorates, where our DFT code's match a calculation with all the electrons."}, "notes": ["Sites are numbered by element in the order of the structure's list, and are given only where an element's atoms differ by 0.05 e or more.", "A Bader charge is not an oxidation state: in a salt it's usually smaller, and in an alloy it also counts how the atoms share the space.", "Our own script averages the atoms' charges, and gives any maximum of the density on a bond between two like atoms of a non-metal or metalloid to those atoms.", "Electrons between the atoms, as in an electride, count as an atom's unless the density has a maximum there.", "The values leave out spin–orbit coupling."], "values": {"mean_charges_e": {"Zr": 1.64, "Ge": -1.2, "C": -2.21, "Bi": -0.92}, "charges_of_unlike_sites_e": {"Zr1": 1.58, "Zr2": 1.69}, "mean_basin_volumes_Å3": {"Zr": 14.0, "Ge": 25.1, "C": 15.2, "Bi": 29.9}}, "structure": {"cell": {"a": 3.403, "c": 14.095}, "sites": [["Zr", "2g", 0, 0, 0.3263], ["Zr", "2h", "1/3", "2/3", 0.1506], ["Ge", "1a", 0, 0, 0], ["C", "2i", "2/3", "1/3", 0.2395], ["Bi", "1d", "1/3", "2/3", 0.5]], "relaxed_in": "r²SCAN", "starting_structure": "a calculated one from the Open Quantum Materials Database"}, "ground_state": {"method": "r²SCAN", "program": "our DFT code", "energy_above_hull_meV_per_atom": 72, "magnetic_order": "none"}, "run_times": {"this_property": ["Our DFT code, r²SCAN single point with Bader charges (8 atoms, 900 k-points): 18 s on 4 vCPUs (AMD EPYC)."]}}